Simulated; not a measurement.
{"material": "Ni(001) on LiGaO₂(010) (β-NaFeO₂ structure)", "family": "metal films on oxides and halides", "design": {"metal": "Ni(001)", "substrate": "LiGaO2(010)"}, "interface": "Ni(001) on LiGaO₂(010) (β-NaFeO₂ structure)", "metal_structure": "fcc", "model": "A clean film on a clean face, at 0 K. It is strained to a common cell with at least six of its atoms to a layer, and never to a smaller one or a multiple of that, even where the two lattices match, so it usually meets the face at many different sites. The work of adhesion is the work to part them, or twice the metal's surface energy if that is less. The contact angle follows from it by the Young–Dupré equation.", "method": "r²SCAN+rVV10 with PAW at 450 eV, in the DFT code. The learned potential PET-MAD searched for the face's reconstruction and the film's placing, and DFT relaxed the lowest that it found, with the ceramic's lower half held and the film's outer layers rigid. There is no dipole correction. Each material's crystal and surface energy, and an insulator's band edges, were calculated once beforehand, and aren't among this design's timed runs.", "check_against_measurements": {"summary": "The work of adhesion was compared with published wetting, mostly read at second hand (Harding 1970, Ogino 1973, Li 1992, Gladkikh 2015, and others). Nearly all is of liquid drops, whose works were divided by 0.78, the median ratio of the liquids' measured tensions to the calculated surface energies. On 46 pairs, changes were 0.73 J/m² off, against 0.84 for predicting none, but changes of substrate alone were no better than predicting none, and Fe, Co and Ni on silica came out about 1 J/m² too low. So the least change is supported only for a change of metal. A single contact angle, fitted to all pairs, does better, at 0.60. Pairs that reacted in the laboratory were left out, though some are allowed here, such as Ti on MgO. The angle was not scored, and the height and the barrier are unchecked. Three pairs that were found later, on Y₂O₃ and BaTiO₃, were missed by 0.4 to 0.6 J/m², and leave those figures nearly as they are. Only 16 of the listed crystals were compared, so the rest are unchecked, as are films of Sb, Bi and compounds.", "properties": {"work of adhesion": {"bar": "missed, with an error in a change of 0.73 J/m² where at most 0.45 was allowed, and 73% of signs right where 80% were needed", "least_change_taken_as_resolved": "0.8 J/m²"}}, "failed": {"a work of adhesion's change between two substrates": "an error in a change of 0.68 J/m², against a bar of 0.45 and 0.60 for predicting no change"}}, "warnings": ["The pair was screened for reactions by a potential with no spin, which can miss this metal's."], "work_of_adhesion_J_per_m2": 1.83, "work_to_part_J_per_m2": 1.83, "work_to_part_before_sides_relax_J_per_m2": 2.79, "work_to_part_by_PET_MAD_J_per_m2": 1.5, "contact_angle_degrees": 112, "metal_surface_energy_J_per_m2": 2.91, "ceramic_surface_energy_mean_of_both_faces_J_per_m2": 1.57, "first_layer_above_highest_ceramic_atom_angstrom": 1.69, "first_layer_to_nearest_ceramic_atom": {"Ni–O": {"least_angstrom": 1.95, "mean_angstrom": 2.47}, "Ni–Ga": {"least_angstrom": 2.34, "mean_angstrom": 2.87}, "Ni–Li": {"least_angstrom": 2.53, "mean_angstrom": 3.04}}, "in_the_top_angstrom_of_a_cell_of_the_bare_face": "2 O, 1 Li and 1 Ga", "area_angstrom2": 53.6, "film_principal_strains": [0.0334, -0.041], "angle_as_laid_between_film_shortest_in_plane_bond_and_face_shortest_repeat_degrees": 47.1, "k_mesh": [4, 4, 1], "electron_barrier_with_HSE06_edges_eV": 1.61, "ceramic_HSE06_gap_on_its_mesh_eV": 5.12, "barrier_range_over_the_middle_atoms_eV": 0.19, "barrier_definition": "The bulk's HSE06 conduction edge, lined up on the electrostatic potential at the slab's middle atoms, less the slab's r²SCAN+rVV10 Fermi level. The range is the span of those atoms' line-ups. That span is between single sites of a thin, relaxed slab, and isn't the mean's error. In 173 test designs the innermost atoms alone moved the mean by at most about 0.25 eV.", "bulk_HSE06_and_r2SCAN_edges_seconds_on_16_CPUs": 58, "crystals": ["LiGaO₂ is indexed in Pna21, with a = 5.373 Å, b = 6.331 Å, c = 4.986 Å, as DFT relaxed it. It started from the Crystallography Open Database's entry 1526802, which PET-MAD relaxed first."], "structure_relaxed_by_PET_MAD": {"cell_angstrom": [[4.986, 5.373, 0.0], [-4.986, 5.373, 0.0], [0.0, 0.0, 29.368]], "elements": ["O", "O", "Ga", "Ga", "Li", "Li", "O", "O", "O", "O", "Li", "Li", "Ga", "Ga", "O", "O", "O", "O", "Ga", "Ga", "Li", "Li", "O", "O", "O", "O", "Li", "Li", "Ga", "Ga", "O", "O", "O", "O", "Ga", "Ga", "Li", "Li", "O", "O", "O", "O", "Li", "Li", "Ga", "Ga", "O", "O", "O", "O", "Ga", "Ga", "Li", "Li", "O", "O", "O", "O", "Li", "Li", "Ga", "Ga", "O", "O", "Ni", "Ni", "Ni", "Ni", "Ni", "Ni", "Ni", "Ni", "Ni", "Ni", "Ni", "Ni", "Ni", "Ni", "Ni", "Ni", "Ni", "Ni", "Ni", "Ni", "Ni", "Ni", "Ni", "Ni", "Ni", "Ni", "Ni", "Ni", "Ni", "Ni", "Ni", "Ni", "Ni", "Ni", "Ni", "Ni"], "positions_angstrom": [[0.648, 4.988, 5.5], [-4.338, 4.988, 5.5], [-0.056, 3.453, 5.855], [-0.056, 8.826, 5.855], [2.472, 4.929, 5.558], [-2.515, 4.929, 5.558], [-1.803, 8.482, 5.654], [-1.803, 3.11, 5.654], [0.677, 2.325, 7.083], [0.677, 7.698, 7.083], [0.06, 0.525, 7.061], [0.06, 5.898, 7.061], [-2.461, 7.609, 7.132], [2.525, 7.609, 7.132], [-1.905, 5.863, 7.204], [3.082, 5.863, 7.204], [-1.908, 8.547, 8.642], [-1.908, 3.174, 8.642], [2.52, 4.931, 8.702], [-2.466, 4.931, 8.702], [0.051, 3.132, 8.771], [0.051, 8.505, 8.771], [0.669, 5.002, 8.779], [-4.318, 5.002, 8.779], [-1.822, 5.753, 10.229], [3.165, 5.753, 10.229], [-2.443, 7.621, 10.294], [2.543, 7.621, 10.294], [0.029, 0.447, 10.305], [0.029, 5.82, 10.305], [0.58, 2.203, 10.372], [0.58, 7.576, 10.372], [0.568, 4.896, 11.828], [-4.412, 4.898, 11.827], [0.035, 3.132, 11.882], [0.036, 8.509, 11.876], [2.537, 4.931, 11.875], [-2.441, 4.937, 11.877], [-1.818, 8.447, 11.967], [-1.818, 3.062, 11.94], [0.67, 2.32, 13.428], [0.668, 7.688, 13.413], [0.042, 0.446, 13.482], [0.046, 5.811, 13.495], [-2.467, 7.632, 13.477], [2.518, 7.596, 13.439], [-1.921, 5.876, 13.572], [3.054, 5.836, 13.562], [-1.941, 8.543, 15.023], [-1.865, 3.181, 14.904], [2.501, 4.932, 15.076], [-2.462, 4.902, 15.036], [0.059, 3.113, 15.149], [0.036, 8.495, 15.108], [0.663, 4.972, 15.211], [-4.314, 5.005, 15.179], [-1.785, 5.632, 16.605], [3.155, 5.909, 16.529], [-2.464, 7.491, 16.529], [2.538, 7.691, 16.414], [0.021, 0.292, 16.766], [0.144, 5.799, 16.783], [0.574, 2.119, 17.018], [0.677, 7.606, 16.684], [2.817, 10.122, 18.388], [4.496, 8.274, 18.466], [1.219, 11.934, 18.655], [1.076, 8.208, 18.43], [2.82, 6.275, 18.498], [-0.431, 10.006, 18.786], [4.431, 11.884, 18.9], [6.071, 10.059, 18.723], [2.85, 13.723, 18.886], [2.764, 11.873, 20.448], [4.403, 10.036, 20.376], [6.083, 8.297, 20.416], [1.256, 10.054, 20.338], [2.823, 8.261, 20.199], [4.468, 6.495, 20.357], [-0.432, 8.29, 20.454], [1.224, 6.494, 20.378], [2.82, 4.723, 20.433], [2.821, 10.074, 22.135], [4.483, 8.282, 22.135], [1.159, 11.864, 22.135], [1.159, 8.282, 22.135], [2.821, 6.491, 22.135], [-0.503, 10.074, 22.135], [4.483, 11.864, 22.135], [6.145, 10.074, 22.135], [2.821, 13.656, 22.135], [2.821, 11.864, 23.868], [4.483, 10.074, 23.868], [6.145, 8.282, 23.868], [1.159, 10.074, 23.868], [2.821, 8.282, 23.868], [4.483, 6.492, 23.868], [-0.503, 8.282, 23.868], [1.159, 6.492, 23.868], [2.821, 4.7, 23.868]]}, "structure_relaxed_by_DFT": {"cell_angstrom": [[4.986, 5.373, 0.0], [-4.986, 5.373, 0.0], [0.0, 0.0, 29.368]], "elements": ["O", "O", "Ga", "Ga", "Li", "Li", "O", "O", "O", "O", "Li", "Li", "Ga", "Ga", "O", "O", "O", "O", "Ga", "Ga", "Li", "Li", "O", "O", "O", "O", "Li", "Li", "Ga", "Ga", "O", "O", "O", "O", "Ga", "Ga", "Li", "Li", "O", "O", "O", "O", "Li", "Li", "Ga", "Ga", "O", "O", "O", "O", "Ga", "Ga", "Li", "Li", "O", "O", "O", "O", "Li", "Li", "Ga", "Ga", "O", "O", "Ni", "Ni", "Ni", "Ni", "Ni", "Ni", "Ni", "Ni", "Ni", "Ni", "Ni", "Ni", "Ni", "Ni", "Ni", "Ni", "Ni", "Ni", "Ni", "Ni", "Ni", "Ni", "Ni", "Ni", "Ni", "Ni", "Ni", "Ni", "Ni", "Ni", "Ni", "Ni", "Ni", "Ni", "Ni", "Ni"], "positions_angstrom": [[0.648, 4.988, 5.5], [-4.338, 4.988, 5.5], [-0.056, 3.453, 5.855], [-0.056, 8.826, 5.855], [2.472, 4.929, 5.558], [-2.515, 4.929, 5.558], [-1.803, 8.482, 5.654], [-1.803, 3.11, 5.654], [0.677, 2.325, 7.083], [0.677, 7.698, 7.083], [0.06, 0.525, 7.061], [0.06, 5.898, 7.061], [-2.461, 7.609, 7.132], [2.525, 7.609, 7.132], [-1.905, 5.863, 7.204], [3.082, 5.863, 7.204], [-1.908, 8.547, 8.642], [-1.908, 3.174, 8.642], [2.52, 4.931, 8.702], [-2.466, 4.931, 8.702], [0.051, 3.132, 8.771], [0.051, 8.505, 8.771], [0.669, 5.002, 8.779], [-4.318, 5.002, 8.779], [-1.822, 5.753, 10.229], [3.165, 5.753, 10.229], [-2.443, 7.621, 10.294], [2.543, 7.621, 10.294], [0.029, 0.447, 10.305], [0.029, 5.82, 10.305], [0.58, 2.203, 10.372], [0.58, 7.576, 10.372], [0.571, 4.886, 11.814], [-4.408, 4.888, 11.813], [0.028, 3.128, 11.884], [0.029, 8.505, 11.879], [2.534, 4.92, 11.869], [-2.442, 4.93, 11.877], [-1.823, 8.437, 11.95], [-1.824, 3.054, 11.925], [0.666, 2.298, 13.409], [0.665, 7.668, 13.398], [0.036, 0.426, 13.476], [0.042, 5.794, 13.489], [-2.471, 7.612, 13.46], [2.515, 7.578, 13.424], [-1.919, 5.861, 13.545], [3.053, 5.82, 13.523], [-1.931, 8.527, 14.99], [-1.867, 3.172, 14.876], [2.5, 4.912, 15.042], [-2.466, 4.894, 15.018], [0.061, 3.066, 15.154], [0.038, 8.46, 15.116], [0.662, 4.933, 15.154], [-4.317, 4.97, 15.138], [-1.787, 5.632, 16.572], [3.157, 5.926, 16.45], [-2.451, 7.491, 16.5], [2.509, 7.674, 16.363], [0.013, 0.283, 16.728], [0.152, 5.733, 16.748], [0.602, 2.086, 16.94], [0.665, 7.545, 16.678], [2.849, 10.076, 18.387], [4.53, 8.309, 18.43], [1.244, 11.902, 18.644], [1.102, 8.275, 18.427], [2.841, 6.305, 18.47], [-0.438, 10.043, 18.802], [4.43, 11.91, 18.865], [6.09, 10.094, 18.748], [2.848, 13.738, 18.868], [2.789, 11.91, 20.448], [4.416, 10.066, 20.361], [6.09, 8.314, 20.394], [1.269, 10.082, 20.336], [2.84, 8.269, 20.233], [4.482, 6.514, 20.342], [-0.428, 8.31, 20.439], [1.218, 6.522, 20.358], [2.825, 4.748, 20.429], [2.83, 10.096, 22.149], [4.492, 8.305, 22.149], [1.168, 11.888, 22.149], [1.168, 8.305, 22.149], [2.83, 6.514, 22.149], [-0.494, 10.096, 22.149], [4.492, 11.888, 22.149], [6.154, 10.096, 22.149], [2.83, 13.678, 22.149], [2.83, 11.888, 23.882], [4.492, 10.096, 23.882], [6.154, 8.306, 23.882], [1.168, 10.096, 23.882], [2.83, 8.306, 23.882], [4.492, 6.514, 23.882], [-0.494, 8.306, 23.882], [1.168, 6.514, 23.882], [2.83, 4.724, 23.882]]}, "notes_on_the_results": {"warnings": ["The ceramic's highest atom, from which the height is taken, is one O that stands 0.26 Å higher than the top of the bare face. It needn't have risen alone."]}, "run_times": ["search of a film's placings with PET-MAD (100 atoms): 63 s on 16 vCPUs (AMD EPYC).", "r²SCAN+rVV10 relaxation of a slab, 5 runs (36 to 100 atoms): 37 to 1,180 s each on 16 vCPUs (AMD EPYC).", "r²SCAN+rVV10 levels of a slab (100 atoms): 232 s on 16 vCPUs (AMD EPYC)."]}